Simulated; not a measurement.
{"material": "amorphous SiO₂/largely crystalline HfO₂ with an oxide layer of 50% Ba and 50% La, at 3.6×10¹⁴ cations/cm²", "family": "thinner and thicker dipole layers between amorphous silica and largely crystalline hafnia", "design": {"dopant": "La", "codopant": "Ba", "share": 50, "cations": 4}, "added_cations_1e14_per_cm2": {"Ba": 1.81, "La": 1.81}, "method": "Learned potentials made this structure. NEP89 quenched the two films, and PET-MAD relaxed them, and then, with every mass set to 25 u, melted the middle of the stack at 5000 K, held it at 3200 K for 4.5 ps, cooled it to 1400 K in 9 ps and then to 100 K, and relaxed it. r²SCAN at 500 eV (PAW, Γ point, dipole correction) then relaxed it for up to 12 steps, towards 0.12 eV/Å. Atoms tagged 0 stayed where the potentials put them, and those tagged 2 moved as one body. The undoped stacks' and crystalline oxides' values were calculated beforehand in the DFT code, with the same PAW files. A threshold shift is the vacuum step of a blank, which is the same stack with a layer of HfO₂, less this stack's. The blank's layer has as many cations as this one. What HSE06 adds to the blank is taken from a blank with eight. No cell was tested for whether bonds still join the silica to the hafnia.", "check_against_measurements": "At this dose the method failed its check. With La, Al and Y, mean shifts from the blank were 0.165 V off, where predicting no shift gives 0.166, though the three came out in the measured order. From the stack with no layer, which wasn't the check's zero, they were 0.05 V off. The measured values were interpolated or scaled from other doses, and the other elements and quantities are unchecked at this one. No measured shift was compared for Ba. Measured with La alone, in other stacks: −55 mV for each 10¹⁴/cm² (Suarez-Segovia et al., IEEE Electron Device Letters), and −0.35 V from a cap of unknown dose (Sato et al., VLSI Symposium 2008).", "limits": "There is no silicon channel, gate metal or fixed charge, and the layer was put at the interface by hand. The potentials have no explicit long-range electrostatics. PET-MAD's energies favour large dipoles more than r²SCAN's do, so it probably exaggerates differences between layers. The slab's free faces can set its gap. The melt's height is fixed by an assumed volume for each oxide, which the added thickness mostly repeats.", "note": "This is one small glass. Its step scatters from glass to glass by 0.6 to 1.2 V, depending on the layer, so only the mean of many is a prediction. A state's shares are as the DFT code divides it among the atoms, and another division would give other shares.", "zero_of_the_shifts": "The blank only adds HfO₂ to HfO₂, which should shift nothing, yet its vacuum step lies 0.21 ± 0.05 V from that of the stack with no layer, for an unknown cause. So the zero of these shifts is unsure by about that much, and those from the blank were mostly more negative than the measured ones.", "threshold_shift_of_all_cells_V": {"mean": -0.642, "standard_error": 0.069, "cells": 128, "mean_from_the_stack_with_no_layer": -0.429}, "r2SCAN": {"vacuum_step_hafnia_less_silica_eV": -1.162, "slab_gap_eV": 3.529, "highest_filled_state_shares": {"O": 0.94, "Si": 0.01, "Hf": 0.04, "Ba": 0.01, "La": 0.01}, "lowest_empty_state_shares": {"O": 0.49, "Si": 0.01, "Hf": 0.31, "Ba": 0.08, "La": 0.1}, "threshold_shift_V": -0.681, "largest_force_left_eV_per_angstrom": 0.123, "dopants": {"Ba": {"effective_coordination_number": 3.21, "oxygen_bond_angstrom": 2.561, "share_of_its_oxygens_on_Si": 0.75, "share_of_its_oxygens_on_Hf": 0.5}, "La": {"effective_coordination_number": 5.77, "oxygen_bond_angstrom": 2.43, "share_of_its_oxygens_on_Si": 0.38, "share_of_its_oxygens_on_Hf": 0.77}}, "Si_O_Si_bridges": 44, "oxygens_on_one_Si": 8, "O_O_bonds": 0}, "structure_from_the_learned_potentials": {"cell_angstrom": [10.5, 10.5, 28.0], "elements": "O Si O Si O O O Si Si Si Si O O O O O O O Si O O O O O O O O Si Si O O O Si Si Si Si O O O O O Si O Si Si O O Si O O O Si Si Si O O Si O O O O O O O O O O Si Si O O Si O O O Hf Hf O O O O Hf Hf O O Hf O O O Hf Hf O Hf O O O O O O Hf Hf Hf O Hf Hf O O O O O O O O O Hf Hf Hf O O O O Hf Hf O O O Hf O O Hf O Hf Hf O Hf O O O O Hf O O O O O Ba O La La O O Ba O", "tags": "000111001000100001110011001000101100001100001110000111111100111110111110122111221122221221111121112222111211111111122221222222111121212122122222111111111", "positions_angstrom": [[5.39, 8.342, 5.735], [2.246, 3.444, 5.818], [2.34, 6.485, 7.803], [2.534, 8.815, 11.291], [9.243, 5.154, 10.682], [5.737, 9.559, 12.864], [1.194, 2.421, 5.101], [0.856, 8.887, 6.317], [8.004, 4.318, 9.939], [4.861, 2.137, 6.433], [2.404, 6.354, 6.174], [0.125, 1.775, 7.426], [9.543, 9.164, 10.355], [1.341, 10.381, 5.88], [5.27, 7.155, 8.05], [6.27, 3.005, 6.445], [5.158, 4.375, 8.293], [3.094, 4.321, 13.004], [1.57, 1.164, 11.142], [6.214, 7.09, 12.136], [3.773, 2.955, 5.526], [7.704, 4.504, 8.329], [9.511, 9.055, 13.151], [4.281, 5.632, 11.26], [3.962, 6.274, 5.805], [1.108, 8.76, 7.914], [2.601, 8.034, 9.889], [6.443, 4.4, 7.298], [5.823, 9.786, 6.348], [7.312, 9.922, 5.759], [7.476, 0.245, 10.171], [1.628, 7.661, 5.578], [5.783, 5.528, 11.899], [7.141, 1.717, 10.786], [0.986, 2.712, 8.406], [5.941, 8.342, 8.906], [6.418, 5.698, 6.306], [5.719, 9.681, 7.977], [2.008, 2.246, 12.222], [1.076, 8.502, 11.898], [4.353, 1.982, 7.984], [0.433, 1.247, 5.922], [5.031, 0.62, 5.875], [8.786, 10.09, 6.312], [10.248, 9.454, 11.786], [5.252, 8.683, 10.318], [3.665, 8.191, 12.259], [1.553, 7.498, 8.816], [9.752, 8.802, 6.049], [9.444, 0.815, 5.46], [1.853, 4.984, 5.483], [3.051, 4.553, 11.384], [0.244, 5.179, 10.037], [5.257, 8.375, 11.897], [2.698, 10.439, 11.144], [3.484, 3.48, 10.209], [5.783, 9.337, 14.543], [5.737, 2.282, 10.1], [0.121, 3.906, 9.053], [8.699, 10.322, 7.928], [7.538, 8.249, 9.126], [6.752, 4.881, 10.796], [5.868, 4.868, 13.369], [0.314, 6.647, 9.38], [1.455, 1.75, 9.633], [2.088, 3.343, 7.417], [1.536, 5.071, 11.017], [8.352, 9.662, 9.372], [4.674, 3.055, 9.166], [8.27, 2.756, 10.205], [6.96, 1.728, 12.338], [5.295, 6.881, 6.448], [5.074, 7.898, 14.838], [7.754, 0.587, 22.895], [7.426, 9.337, 21.082], [4.706, 6.039, 18.831], [7.473, 7.43, 17.38], [0.877, 7.638, 19.293], [10.194, 0.592, 22.844], [4.897, 9.344, 20.885], [6.302, 9.073, 17.373], [1.706, 3.135, 14.098], [1.063, 4.087, 21.37], [2.503, 4.086, 22.897], [4.944, 7.592, 22.844], [8.899, 5.837, 22.47], [8.477, 5.548, 17.786], [7.754, 4.087, 22.899], [2.176, 2.337, 21.083], [9.336, 9.426, 15.12], [10.264, 6.048, 18.702], [8.358, 2.751, 17.821], [7.069, 4.157, 17.606], [3.421, 10.059, 17.513], [2.504, 0.586, 22.896], [5.214, 0.212, 15.144], [8.939, 7.855, 18.63], [0.42, 9.62, 16.748], [7.426, 2.339, 21.083], [3.648, 5.837, 22.472], [3.649, 9.336, 22.47], [6.313, 4.089, 21.372], [3.54, 4.406, 18.601], [9.964, 2.042, 18.759], [10.304, 9.356, 18.708], [2.176, 9.337, 21.082], [6.08, 4.114, 19.279], [8.817, 7.558, 15.88], [0.552, 4.066, 19.219], [0.6, 2.352, 17.149], [2.965, 2.093, 17.88], [5.686, 2.798, 17.001], [7.344, 9.355, 14.935], [0.185, 0.51, 11.687], [4.654, 2.465, 18.728], [1.062, 0.587, 21.371], [8.9, 2.338, 22.472], [10.194, 4.093, 22.841], [10.148, 2.344, 20.886], [2.728, 4.143, 15.62], [7.754, 7.587, 22.896], [1.063, 7.588, 21.368], [8.899, 9.337, 22.471], [2.503, 7.586, 22.895], [10.147, 9.346, 20.885], [10.147, 5.846, 20.885], [4.767, 9.249, 18.644], [3.645, 7.557, 18.51], [8.904, 0.315, 18.606], [1.886, 3.951, 17.471], [2.176, 5.836, 21.082], [1.903, 0.636, 16.838], [6.313, 7.587, 21.371], [5.643, 0.698, 19.1], [6.312, 0.587, 21.37], [6.197, 7.427, 19.271], [7.426, 5.836, 21.084], [10.194, 7.592, 22.841], [0.937, 5.68, 17.205], [3.648, 2.336, 22.472], [4.898, 2.343, 20.888], [4.944, 4.091, 22.843], [4.944, 0.589, 22.843], [4.897, 5.846, 20.887], [9.006, 0.722, 15.615], [9.128, 5.889, 13.732], [0.944, 0.555, 19.19], [4.354, 5.785, 14.873], [7.085, 0.75, 16.736], [5.878, 5.863, 17.02], [0.057, 4.047, 14.09], [4.711, 1.662, 13.128], [2.075, 1.352, 15.018]]}, "structure_after_r2SCAN": {"cell_angstrom": [10.5, 10.5, 28.0], "elements": "O Si O Si O O O Si Si Si Si O O O O O O O Si O O O O O O O O Si Si O O O Si Si Si Si O O O O O Si O Si Si O O Si O O O Si Si Si O O Si O O O O O O O O O O Si Si O O Si O O O Hf Hf O O O O Hf Hf O O Hf O O O Hf Hf O Hf O O O O O O Hf Hf Hf O Hf Hf O O O O O O O O O Hf Hf Hf O O O O Hf Hf O O O Hf O O Hf O Hf Hf O Hf O O O O Hf O O O O O Ba O La La O O Ba O", "tags": "000111001000100001110011001000101100001100001110000111111100111110111110122111221122221221111121112222111211111111122221222222111121212122122222111111111", "positions_angstrom": [[5.39, 8.342, 5.735], [2.246, 3.444, 5.818], [2.34, 6.485, 7.803], [2.456, 8.824, 11.331], [9.219, 5.196, 10.634], [5.664, 9.6, 12.842], [1.194, 2.421, 5.101], [0.856, 8.887, 6.317], [7.988, 4.333, 9.942], [4.861, 2.137, 6.433], [2.404, 6.354, 6.174], [0.125, 1.775, 7.426], [9.572, 9.147, 10.308], [1.341, 10.381, 5.88], [5.27, 7.155, 8.05], [6.27, 3.005, 6.445], [5.158, 4.375, 8.293], [2.996, 4.377, 12.911], [1.528, 1.167, 11.11], [6.161, 7.113, 12.15], [3.773, 2.955, 5.526], [7.704, 4.504, 8.329], [9.293, 9.147, 13.058], [4.258, 5.665, 11.181], [3.962, 6.274, 5.805], [1.108, 8.76, 7.914], [2.534, 8.021, 9.942], [6.443, 4.4, 7.298], [5.823, 9.786, 6.348], [7.312, 9.922, 5.759], [7.501, 0.249, 10.188], [1.628, 7.661, 5.578], [5.725, 5.552, 11.886], [7.164, 1.728, 10.788], [0.986, 2.712, 8.406], [5.941, 8.342, 8.906], [6.418, 5.698, 6.306], [5.719, 9.681, 7.977], [1.959, 2.295, 12.132], [1.006, 8.551, 11.985], [4.353, 1.982, 7.984], [0.433, 1.247, 5.922], [5.031, 0.62, 5.875], [8.786, 10.09, 6.312], [10.175, 9.494, 11.771], [5.228, 8.681, 10.305], [3.615, 8.172, 12.247], [1.553, 7.498, 8.816], [9.752, 8.802, 6.049], [9.444, 0.815, 5.46], [1.853, 4.984, 5.483], [3.021, 4.594, 11.297], [0.213, 5.211, 9.986], [5.206, 8.401, 11.886], [2.642, 10.434, 11.149], [3.49, 3.477, 10.188], [5.459, 9.451, 14.507], [5.754, 2.287, 10.088], [0.121, 3.906, 9.053], [8.699, 10.322, 7.928], [7.533, 8.254, 9.132], [6.749, 4.893, 10.835], [5.72, 4.907, 13.358], [0.269, 6.666, 9.307], [1.468, 1.724, 9.592], [2.088, 3.343, 7.417], [1.538, 5.135, 10.915], [8.356, 9.662, 9.368], [4.684, 3.051, 9.157], [8.278, 2.776, 10.204], [6.971, 1.778, 12.332], [5.295, 6.881, 6.448], [4.642, 8.085, 14.78], [7.138, 0.921, 22.686], [6.81, 9.671, 20.872], [4.169, 6.376, 18.612], [6.934, 7.759, 16.902], [0.241, 7.964, 19.085], [9.579, 0.926, 22.635], [4.282, 9.678, 20.676], [5.746, 9.393, 17.254], [1.45, 3.255, 13.92], [0.448, 4.421, 21.161], [1.888, 4.42, 22.688], [4.329, 7.926, 22.634], [8.284, 6.172, 22.261], [7.84, 5.912, 17.641], [7.138, 4.421, 22.69], [1.561, 2.671, 20.873], [9.009, 9.52, 15.017], [9.664, 6.383, 18.435], [7.859, 3.116, 17.548], [6.502, 4.472, 17.381], [2.916, 10.374, 17.322], [1.888, 0.92, 22.687], [4.963, 0.398, 14.955], [8.343, 8.285, 18.186], [-0.078, 9.863, 16.59], [6.81, 2.673, 20.874], [3.033, 6.171, 22.262], [3.034, 9.67, 22.261], [5.698, 4.423, 21.162], [2.999, 4.728, 18.388], [9.438, 2.427, 18.542], [9.708, 9.69, 18.536], [1.56, 9.671, 20.873], [5.532, 4.422, 19.059], [8.555, 7.547, 15.609], [-0.028, 4.4, 19.0], [0.068, 2.678, 16.922], [2.4, 2.41, 17.732], [5.16, 3.063, 16.79], [6.948, 9.193, 15.142], [0.128, 0.54, 11.644], [4.111, 2.777, 18.52], [0.447, 0.922, 21.162], [8.284, 2.672, 22.263], [9.579, 4.427, 22.631], [9.533, 2.678, 20.677], [2.263, 4.427, 15.448], [7.139, 7.921, 22.687], [0.448, 7.922, 21.159], [8.284, 9.671, 22.262], [1.888, 7.92, 22.685], [9.532, 9.681, 20.675], [9.532, 6.18, 20.676], [4.229, 9.54, 18.486], [3.071, 7.866, 18.318], [8.357, 0.698, 18.418], [1.349, 4.27, 17.274], [1.56, 6.17, 20.873], [1.381, 0.915, 16.73], [5.698, 7.922, 21.161], [5.096, 1.021, 18.929], [5.697, 0.921, 21.161], [5.609, 7.748, 19.076], [6.811, 6.171, 20.875], [9.579, 7.926, 22.632], [0.352, 5.97, 16.972], [3.033, 2.67, 22.263], [4.283, 2.677, 20.679], [4.328, 4.426, 22.634], [4.329, 0.923, 22.633], [4.282, 6.18, 20.677], [8.449, 0.801, 15.32], [8.794, 5.944, 13.589], [0.38, 0.897, 18.968], [3.953, 5.941, 14.678], [6.652, 1.021, 16.651], [5.336, 6.15, 16.756], [-0.191, 4.111, 13.712], [4.67, 1.881, 12.991], [1.647, 1.522, 14.897]]}, "run_times": ["melt and quench of 2 cells with the learned potential PET-MAD, 64 runs (153 atoms): 1,863 to 4,908 s each on 4 vCPUs (AMD EPYC, Intel Xeon).", "r²SCAN relaxation, 128 runs (153 atoms): 119 to 816 s each on 16 vCPUs (AMD EPYC, Intel Xeon).", "HSE06 single point, 4 runs (153 atoms): 329 to 444 s each on 16 vCPUs (AMD EPYC)."]}